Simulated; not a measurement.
{"material": "amorphous SiO₂/largely crystalline HfO₂ with an oxide layer of 50% Bi and 50% La", "family": "dipole layers between amorphous silica and largely crystalline hafnia", "design": {"dopant": "La", "codopant": "Bi", "share": 50}, "added_cations_1e14_per_cm2": {"Bi": 3.63, "La": 3.63}, "method": "Learned potentials made this structure. NEP89 quenched the two films, and PET-MAD relaxed them, and then, with every mass set to 25 u, melted the middle of the stack at 5000 K, held it at 3200 K for 4.5 ps, cooled it to 1400 K in 9 ps and then to 100 K, and relaxed it. r²SCAN at 500 eV (PAW, Γ point, dipole correction) then relaxed it for up to 12 steps, towards 0.12 eV/Å. Atoms tagged 0 stayed where the potentials put them, and those tagged 2 moved as one body. The undoped stacks' and crystalline oxides' values were calculated beforehand in the DFT code, with the same PAW files. A threshold shift is the vacuum step of a blank, which is the same stack with a layer of HfO₂, less this stack's.", "check_against_measurements": "This method missed its check: for six elements, differences between mean shifts were 0.32 V off, where 0.25 was allowed and predicting no change gives 0.44. That supports a large change's direction, and not its size. The other quantities are unchecked. No measured shift was compared for Bi.", "limits": "There is no silicon channel, gate metal or fixed charge, and the layer was put at the interface by hand. The potentials have no explicit long-range electrostatics. PET-MAD's energies favour large dipoles more than r²SCAN's do, so it probably exaggerates differences between layers. The slab's free faces can set its gap. The melt's height is fixed by an assumed volume for each oxide, which the added thickness mostly repeats.", "note": "This is one small glass. Its step scatters from glass to glass by 0.6 to 1.2 V, depending on the layer, so only the mean of many is a prediction. A state's shares are as the DFT code divides it among the atoms, and another division would give other shares.", "zero_of_the_shifts": "The blank only adds HfO₂ to HfO₂, which should shift nothing, yet its vacuum step lies 0.26 ± 0.05 V from that of the stack with no layer, for an unknown cause. So the zero of these shifts is unsure by about that much, and those from the blank were mostly more negative than the measured ones.", "threshold_shift_of_all_cells_V": {"mean": -0.727, "standard_error": 0.077, "cells": 128, "mean_from_the_stack_with_no_layer": -0.463}, "r2SCAN": {"vacuum_step_hafnia_less_silica_eV": 0.413, "slab_gap_eV": 2.646, "highest_filled_state_shares": {"Si": 0.0, "O": 0.94, "Hf": 0.06, "Bi": 0.0, "La": 0.0}, "lowest_empty_state_shares": {"Si": 0.02, "O": 0.4, "Hf": 0.02, "Bi": 0.54, "La": 0.03}, "threshold_shift_V": -0.809, "largest_force_left_eV_per_angstrom": 1.229, "dopants": {"Bi": {"effective_coordination_number": 2.96, "oxygen_bond_angstrom": 2.102, "share_of_its_oxygens_on_Si": 0.42, "share_of_its_oxygens_on_Hf": 0.42}, "La": {"effective_coordination_number": 5.68, "oxygen_bond_angstrom": 2.449, "share_of_its_oxygens_on_Si": 0.52, "share_of_its_oxygens_on_Hf": 0.57}}, "Si_O_Si_bridges": 40, "oxygens_on_one_Si": 16, "O_O_bonds": 0}, "structure_from_the_learned_potentials": {"cell_angstrom": [10.5, 10.5, 31.0], "elements": "Si O O Si Si Si Si O O Si Si O Si O O O O O O Si O O Si O O O O Si O Si O Si O O O O O O Si O O O Si O Si O Si Si O Si O Si Si O O Si O O O O O O O Si O Si O O O O O O O O O O Hf O O O O O O Hf Hf O Hf Hf Hf Hf O Hf O O Hf Hf Hf O O O O O O Hf Hf O O O O O O O Hf O O Hf O O O O O Hf O Hf O O O O O O O Hf O Hf O Hf Hf O O O Hf O Hf Hf O O Bi O O O La Bi O La La O O O Bi O La O Bi O", "tags": "11100111110010101000110110011010100010101011100001110010100110110111010111121121121111111211121121112122112111212211122121112212122112112111221111111111111111111111", "positions_angstrom": [[0.642, 1.919, 13.639], [4.386, 4.556, 10.878], [3.596, 7.998, 11.709], [3.596, 3.694, 6.848], [5.059, 10.08, 8.668], [7.457, 1.088, 15.822], [5.144, 1.003, 17.495], [9.625, 9.813, 12.484], [1.208, 0.824, 14.721], [1.98, 7.55, 11.783], [6.963, 6.134, 8.435], [6.933, 4.547, 8.726], [10.066, 9.28, 11.042], [4.485, 0.013, 5.457], [3.066, 5.131, 13.446], [4.47, 0.942, 7.972], [1.318, 1.627, 12.178], [0.477, 1.61, 8.115], [4.698, 9.013, 7.52], [1.615, 8.083, 7.307], [1.35, 3.341, 14.192], [10.392, 5.907, 9.514], [4.222, 6.594, 6.801], [0.002, 4.249, 11.566], [8.024, 3.28, 11.136], [10.227, 4.294, 7.457], [6.672, 10.283, 8.834], [4.406, 9.507, 11.558], [3.618, 2.488, 13.121], [5.058, 1.201, 6.454], [9.559, 2.087, 13.598], [3.952, 9.093, 6.056], [10.026, 10.498, 9.959], [4.401, 7.62, 5.52], [2.312, 8.982, 6.097], [0.42, 6.954, 7.234], [1.654, 7.694, 13.377], [8.428, 6.353, 7.733], [4.335, 3.28, 9.915], [5.656, 6.439, 7.543], [1.028, 8.566, 10.973], [4.059, 3.789, 8.395], [2.916, 1.575, 11.96], [3.346, 2.105, 10.507], [7.227, 3.238, 9.665], [4.502, 2.638, 6.004], [7.608, 0.792, 7.935], [0.862, 3.185, 7.932], [8.03, 2.126, 8.807], [7.792, 7.184, 11.039], [0.784, 2.824, 16.872], [0.862, 4.965, 10.395], [9.959, 5.845, 7.973], [2.048, 3.235, 6.832], [8.902, 8.246, 10.574], [10.395, 0.1, 8.368], [6.756, 7.04, 9.782], [1.39, 3.783, 9.358], [3.802, 5.15, 6.199], [4.24, 9.721, 9.971], [3.331, 0.019, 12.305], [8.996, 0.065, 7.506], [7.307, 9.789, 19.312], [2.96, 3.648, 14.066], [0.916, 9.347, 8.108], [8.927, 4.435, 11.983], [5.805, 2.557, 10.019], [7.062, 7.492, 12.441], [6.688, 1.162, 6.619], [1.881, 6.058, 11.104], [2.917, 7.122, 7.715], [8.424, 5.728, 11.167], [2.249, 9.006, 19.63], [10.155, 4.629, 18.238], [4.655, 0.361, 18.942], [6.761, 0.198, 25.543], [5.735, 4.145, 16.174], [8.194, 2.851, 18.613], [8.691, 5.975, 23.902], [1.96, 10.429, 17.649], [5.162, 2.652, 17.722], [9.955, 3.934, 23.161], [5.857, 5.546, 14.676], [8.409, 1.14, 19.589], [0.413, 3.04, 19.193], [3.727, 5.272, 20.568], [8.197, 4.823, 19.087], [5.709, 6.435, 20.759], [0.2, 2.329, 22.293], [5.289, 5.775, 24.412], [9.019, 7.574, 21.746], [5.628, 2.234, 22.586], [3.923, 0.006, 21.428], [3.602, 9.366, 24.37], [5.827, 10.112, 20.724], [10.291, 5.902, 22.389], [7.628, 7.553, 23.196], [6.195, 4.538, 19.956], [7.237, 0.082, 14.591], [6.715, 0.636, 17.206], [6.674, 4.776, 25.386], [0.874, 7.49, 21.262], [0.394, 7.476, 23.666], [5.521, 9.817, 24.352], [2.584, 7.142, 20.451], [6.514, 8.325, 21.481], [7.435, 2.641, 23.453], [6.277, 5.996, 22.624], [3.108, 7.841, 16.721], [3.741, 7.495, 22.098], [2.013, 2.438, 23.287], [9.027, 1.219, 16.199], [2.766, 0.509, 23.115], [6.087, 7.845, 24.522], [1.527, 0.873, 21.295], [1.34, 8.391, 17.882], [9.357, 9.988, 20.824], [6.407, 0.23, 22.735], [4.647, 4.061, 23.389], [7.378, 4.951, 17.002], [3.535, 6.506, 24.914], [2.871, 4.042, 22.291], [6.938, 2.627, 15.442], [2.633, 0.489, 19.676], [8.57, 9.232, 23.814], [9.914, 0.766, 23.258], [5.869, 9.871, 12.016], [8.926, 2.362, 25.492], [7.27, 6.777, 19.396], [1.862, 5.601, 22.88], [4.482, 1.252, 23.939], [8.613, 8.33, 19.848], [0.294, 5.937, 15.625], [8.203, 0.89, 24.373], [1.264, 3.722, 20.988], [10.219, 9.205, 22.558], [8.328, 4.017, 24.587], [10.351, 1.097, 18.673], [0.722, 8.936, 15.922], [2.544, 2.61, 18.976], [2.485, 7.633, 23.67], [1.48, 9.565, 23.418], [0.455, 0.903, 16.685], [4.429, 3.679, 19.392], [4.807, 8.154, 14.279], [4.224, 2.731, 21.164], [6.713, 7.594, 14.514], [9.93, 8.261, 18.414], [9.557, 2.369, 20.694], [4.322, 0.49, 16.236], [7.798, 0.697, 12.489], [4.973, 7.318, 17.519], [6.641, 1.486, 20.704], [9.202, 3.895, 15.676], [3.093, 9.586, 14.982], [8.689, 4.667, 13.533], [4.476, 5.197, 17.666], [1.877, 6.538, 18.611], [4.733, 5.868, 12.49], [9.226, 5.23, 20.716], [1.954, 4.996, 16.866], [3.708, 3.71, 15.496], [10.354, 7.643, 14.526], [4.577, 7.675, 19.522]]}, "structure_after_r2SCAN": {"cell_angstrom": [10.5, 10.5, 31.0], "elements": "Si O O Si Si Si Si O O Si Si O Si O O O O O O Si O O Si O O O O Si O Si O Si O O O O O O Si O O O Si O Si O Si Si O Si O Si Si O O Si O O O O O O O Si O Si O O O O O O O O O O Hf O O O O O O Hf Hf O Hf Hf Hf Hf O Hf O O Hf Hf Hf O O O O O O Hf Hf O O O O O O O Hf O O Hf O O O O O Hf O Hf O O O O O O O Hf O Hf O Hf Hf O O O Hf O Hf Hf O O Bi O O O La Bi O La La O O O Bi O La O Bi O", "tags": "11100111110010101000110110011010100010101011100001110010100110110111010111121121121111111211121121112122112111212211122121112212122112112111221111111111111111111111", "positions_angstrom": [[0.447, 1.661, 13.489], [4.29, 4.374, 10.988], [3.48, 7.982, 11.708], [3.596, 3.694, 6.848], [5.059, 10.08, 8.668], [7.16, 0.53, 15.723], [4.893, 0.377, 17.35], [9.439, 9.755, 12.404], [0.991, 0.502, 14.498], [1.907, 7.473, 11.725], [6.963, 6.134, 8.435], [6.933, 4.547, 8.726], [9.984, 9.258, 10.985], [4.485, 0.013, 5.457], [2.869, 4.949, 13.546], [4.47, 0.942, 7.972], [1.104, 1.53, 11.991], [0.477, 1.61, 8.115], [4.698, 9.013, 7.52], [1.615, 8.083, 7.307], [1.111, 3.08, 14.097], [10.311, 5.858, 9.531], [4.222, 6.594, 6.801], [-0.052, 4.211, 11.559], [7.937, 3.407, 11.11], [10.227, 4.294, 7.457], [6.672, 10.283, 8.834], [4.229, 9.466, 11.512], [3.414, 2.372, 12.91], [5.058, 1.201, 6.454], [9.36, 1.866, 13.471], [3.952, 9.093, 6.056], [10.03, 10.512, 9.949], [4.401, 7.62, 5.52], [2.312, 8.982, 6.097], [0.42, 6.954, 7.234], [1.516, 7.477, 13.304], [8.428, 6.353, 7.733], [4.277, 3.206, 9.914], [5.656, 6.439, 7.543], [0.92, 8.496, 10.963], [4.059, 3.789, 8.395], [2.705, 1.468, 11.767], [3.257, 1.967, 10.338], [7.181, 3.236, 9.645], [4.502, 2.638, 6.004], [7.608, 0.792, 7.935], [0.862, 3.185, 7.932], [8.03, 2.126, 8.807], [7.775, 7.247, 11.058], [0.369, 2.195, 16.732], [0.813, 4.925, 10.391], [9.959, 5.845, 7.973], [2.048, 3.235, 6.832], [8.826, 8.278, 10.399], [10.395, 0.1, 8.368], [6.748, 6.935, 9.833], [1.39, 3.783, 9.358], [3.802, 5.15, 6.199], [4.209, 9.633, 9.915], [3.066, -0.077, 12.143], [8.996, 0.065, 7.506], [6.895, 8.904, 19.038], [2.716, 3.397, 13.946], [0.916, 9.347, 8.108], [8.894, 4.437, 12.03], [5.776, 2.505, 9.976], [7.039, 7.761, 12.399], [6.688, 1.162, 6.619], [1.86, 5.996, 11.041], [2.917, 7.122, 7.715], [8.537, 5.907, 11.466], [1.799, 8.344, 19.285], [9.742, 4.046, 17.962], [4.304, -0.335, 18.699], [6.378, -0.633, 25.286], [5.375, 3.568, 15.976], [8.11, 2.134, 18.414], [8.308, 5.143, 23.646], [1.731, 9.798, 17.297], [4.836, 2.007, 17.543], [9.572, 3.103, 22.905], [5.471, 4.849, 14.516], [8.019, 0.276, 19.322], [-0.178, 2.356, 18.954], [3.309, 4.544, 20.271], [7.746, 4.101, 18.904], [5.243, 5.67, 20.569], [-0.183, 1.488, 22.04], [4.906, 4.943, 24.156], [8.654, 6.736, 21.488], [5.249, 1.399, 22.325], [3.538, -0.8, 21.153], [3.218, 8.534, 24.114], [5.425, 9.245, 20.469], [9.921, 5.063, 22.183], [7.244, 6.721, 22.94], [5.802, 3.741, 19.782], [6.928, -0.56, 14.521], [6.535, 0.098, 17.178], [6.29, 3.944, 25.13], [0.562, 6.827, 21.07], [0.01, 6.644, 23.41], [5.138, 8.986, 24.096], [2.221, 6.536, 20.167], [6.109, 7.508, 21.301], [7.052, 1.81, 23.197], [5.907, 5.151, 22.363], [2.778, 7.289, 16.46], [3.41, 6.627, 21.856], [1.63, 1.606, 23.031], [8.74, 0.646, 15.899], [2.382, -0.322, 22.859], [5.704, 7.014, 24.266], [1.151, 0.06, 21.052], [0.949, 7.696, 17.536], [8.931, 9.181, 20.557], [6.023, -0.601, 22.479], [4.264, 3.23, 23.133], [7.038, 4.275, 16.87], [3.151, 5.674, 24.658], [2.465, 3.204, 22.055], [6.62, 1.99, 15.213], [2.254, -0.174, 19.399], [8.187, 8.4, 23.558], [9.53, -0.065, 23.001], [5.635, 9.971, 12.029], [8.543, 1.53, 25.236], [6.847, 6.005, 19.221], [1.479, 4.769, 22.624], [4.098, 0.42, 23.683], [8.252, 7.508, 19.594], [0.224, 5.756, 15.738], [7.82, 0.059, 24.117], [0.848, 2.894, 20.739], [9.843, 8.382, 22.306], [7.944, 3.186, 24.331], [10.01, 0.292, 18.403], [0.236, 8.593, 15.689], [2.149, 1.898, 18.735], [2.101, 6.802, 23.414], [1.097, 8.733, 23.162], [0.141, 0.242, 16.446], [4.008, 2.938, 19.204], [4.752, 7.93, 14.22], [3.82, 1.918, 20.914], [6.677, 7.793, 14.466], [9.55, 7.509, 18.146], [9.136, 1.465, 20.491], [4.277, -0.11, 15.975], [7.618, 0.605, 12.422], [4.623, 6.732, 17.292], [6.275, 0.643, 20.416], [8.886, 3.351, 15.664], [2.767, 9.15, 14.877], [8.681, 4.5, 13.604], [4.167, 4.618, 17.457], [1.546, 5.901, 18.376], [4.64, 5.66, 12.718], [8.923, 4.391, 20.449], [1.632, 4.289, 16.773], [3.374, 3.121, 15.403], [10.154, 7.08, 14.307], [4.238, 7.107, 19.34]]}, "run_times": ["melt and quench of 2 cells with the learned potential PET-MAD, 64 runs (164 atoms): 2,328 to 7,603 s each on 4 vCPUs (AMD EPYC, Intel Xeon).", "r²SCAN relaxation, 128 runs (164 atoms): 131 to 1,027 s each on 16 vCPUs (AMD EPYC, Intel Xeon).", "HSE06 single point, 4 runs (164 atoms): 417 to 1,067 s each on 16 vCPUs (AMD EPYC, Intel Xeon)."]}